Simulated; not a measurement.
{"property": "capture of carriers at a defect's level", "host": "β-Si₃N₄", "formula": "Si3N4", "space_group": "P6_3/m", "defect": "Mg on a site of Si next to Ti on a site of Si", "symbol": "Mg_Si–Ti_Si", "level": "(+1/0)", "series": ["Capture at the levels of Mg_Si–Ti_Si in β-Si₃N₄", "Capture at the (+1/0) level of Mg_Si in β-Si₃N₄, alone and with a neighbouring defect", "Capture at the (+1/0) level of Ti_Si in β-Si₃N₄, alone and with a neighbouring defect"], "method": "Every value is calculated by DFT, and not measured, in our plane-wave PAW DFT code. Each is under its method's name: the screened hybrid HSE06; DD-r²SCAN, which is r²SCAN with a share of 1/ε∞ = 0.248 of unscreened exact exchange; the middle-range hybrid HISS; or plain r²SCAN, whose gap is too narrow. The cell has 168 sites, on r²SCAN's lattice, with one mean-value k-point and smooth cutoffs centred on 480 eV (HSE06 and HISS) and 510 eV (DD-r²SCAN and r²SCAN). Each charge's start came from a search of many sites, shapes and spins in r²SCAN and HSE06, on an earlier build. HSE06 relaxed those starts. To find two states that a downhill path joins, one charge's structure is then given the other charge and relaxed. Each method relaxed both states at those spins, and followed each along the line through the minima, with closed shells kept unpolarised. Lower electronic states were searched for at both minima's structures, and not at the other points. The points take a looser SCF tolerance than the default, which moved a test's energy by under 0.2 meV. Where the carrier leaves its orbital on the defect, the difference of the two curves is extended as a straight line. Levels have Kumagai and Oba's correction (Phys. Rev. B 89, 195205), and count from that method's own band edges. The ions beyond the cell are added, as a second vibration that a point charge displaces, to the relaxation energies, Huang–Rhys factors, light, barriers and cross-sections. Cross-sections follow Alkauskas, Yan and Van de Walle (Phys. Rev. B 90, 075202), on each method's anharmonic curves. All take HSE06's electron–phonon coupling with the bands within 26 meV of the edge, uncorrected for the cell's charge, and a point charge's Sommerfeld factor at HSE06's harmonic mean mass. That analysis is by our own code. There is no spin–orbit coupling, dispersion term, vibrational entropy or narrowing of the gap by vibrations.", "lab_check": {"result": "This kind missed most of the marks that were set before it was compared with measurements. Only its levels passed. The figures are HSE06's, mostly for Si, Ge and GaN, and no gate oxide or silicon nitride was checked.", "levels": "Passed in HSE06 and DD-r²SCAN, and missed in the other two. 55 of 57 were found, and missed by 0.13 eV on average (10% of the gap), and by up to 0.67. DD-r²SCAN's missed by 0.13, HISS's by 0.18 and r²SCAN's by 0.28. Differences within a host missed by 0.14 eV, which is 90% of their mean size, though those over 0.2 eV had the right sign in 93% of pairs. The only three in oxides (Ga₂O₃ and ZnO) were all about 0.4 eV too shallow (34 to 71% of their depth). HSE06's gaps of GaN and AlN are 8% too narrow, and the other hybrids' 5 to 16% too wide. Oxides' gaps may be further off.", "relaxation_energies": "Missed. 20 were too large by 0.17 eV on average (53% of the measured mean), as an offset and not a factor, and the other hybrids' were larger still. In GaN about 0.07 eV of that comes from how the measured ones are defined. Changes within a host were good to 28%, and those over 0.1 eV had the right sign in 96% of pairs. Ten phonon energies were 37% too low, largely as they leave out the ions beyond the cell.", "light": "Missed. All 16 energies were too low, by 0.45 eV on average (17%; DD-r²SCAN's missed by 12% and HISS's by 11%) and by up to 1.3 in ZnO, though changes over 0.2 eV within a host all had the right sign. Ten widths in GaN were within 11% on average, but their order was unreliable.", "cross_sections": "Missed badly. 30 of 44 got a value. The 16 that release under three times their relaxation energy were off by a median factor of 10, and by up to 10⁵. The other 14 were off by a median factor of about 6,000, and by up to 10¹⁰ or more, nearly all too low, as were all 7 at attractive centres.", "barriers": "Missed. The cross-sections' own had a value for only 11, which missed by 0.02 eV on average, or as much as their size. Of the 16 classical barriers on the curves, 8 were under 0.1 eV, and the rest were 0.12 to 2.3 eV. So a high barrier or a small cross-section here doesn't show that the real capture is slow."}, "known_error": "A random sample, of 69 levels of 25 defects, was repeated in HSE06 in a cell about twice as large, at one k-point. In gaps over 2 eV the levels moved by 0.3% of the gap on average, the relaxation energies by 1.5% of their mean and the barriers by 5% of theirs. In narrower gaps those were 1.3%, 7% and 27%, the last mostly in a few cases. Cross-sections typically moved under twofold, but at worst by over 10⁵ (in Ge). By the later, fuller set of those repeats, about one in nine distances between the minima, and one in seven Huang–Rhys factors, moved by 10% or more. Searching 26 crossings in all coordinates changed their barriers by about 20% of their mean, and lowered 5 by over 0.1 eV. In a small cell, VASP's HSE06 repeated 172 sums of the two relaxation energies to 0.3% of their mean in the wider gaps, and to 0.5% in the narrower. In one more it ended in another electronic state, and was 55% higher. A barrier that rests on an extended curve is rough. Searching 61 defects again, with three times the random moves, found a lower state at 7 of their 183 stable charges (4%).", "definitions": "Q is the mass-weighted distance along the straight line from the higher charge's minimum (x = 0) to the lower's (x = 1). A charge's relaxation energy is its energy at the other's structure above its own minimum. Its phonon energy is from the cell's curvature along Q about that minimum, and its Huang–Rhys factor counts the phonons in its relaxation. A barrier on the curves is the least classical energy at which the two states meet, with the carrier at its band's edge. Tunnelling or a crossing off the line can make a real activation energy far lower, and a repulsive centre's field adds to it. Marcus's is (released − λ)²/4λ, for the mean relaxation energy λ, where the two are within twofold. A capture is inverted if it releases more than the final charge's relaxation energy. Light's energies are vertical ones, between the level and that band's edge. They're given where they lie in the gap and both charges keep the carrier on the defect, and don't show that it glows. A width is at half height, for a Gaussian. It takes one vibration along the line for all those in the cell, and so is narrower than they would give wherever soft and stiff ones both take part. A cross-section is for direct capture by many phonons alone, into one final structure, and is the coefficient over √(3kT/m), with the density-of-states mass. It leaves out capture through excited or hydrogen-like states, other vibrations, Auger capture and light, so a real one can be far larger. The carrier is taken to be in its band, though many oxides trap holes by themselves. A host's atom between the sites, with an empty site beside it, has sometimes just swung aside by about 1 Å, with its bonds whole. A small v is a vacancy.", "notes_with_values_in_HSE06_unless_they_name_another_method": ["Some of these results are doubtful; see the notes after them."], "band_gap_eV": {"HSE06": 5.77, "DD-r²SCAN": 6.95, "HISS": 6.62, "r²SCAN": 4.99}, "level_above_valence_band_eV": {"HSE06": 0.16, "DD-r²SCAN": 0.73, "HISS": 0.61, "r²SCAN": -0.11}, "distance_between_the_minima_u½Å": {"HSE06": 1.12, "DD-r²SCAN": 1.18, "HISS": 1.2, "r²SCAN": 0.38}, "longest_move_of_an_atom_Å": {"HSE06": 0.11, "DD-r²SCAN": 0.12, "HISS": 0.13, "r²SCAN": 0.03}, "part_of_each_relaxation_energy_from_ions_beyond_the_cell_eV": 0.21, "states": [{"charge": 1, "net_spin_μB": 1, "structure_in_HSE06": "One Mg lies on a 4-fold site of Si, with 4 N at 1.91 to 2.06 Å. One Ti lies on a 4-fold site of Si, with 4 N at 1.73 to 2.10 Å. Those two atoms are 2.94 Å apart. Of the host's other atoms, these have drawn together: N–N from 2.91 to 1.55 Å.", "relaxation_is_a_rough_one_from_an_extended_curve_in": "HSE06, DD-r²SCAN and HISS", "relaxation_energy_eV": {"HSE06": 0.62, "DD-r²SCAN": 0.78, "HISS": 0.91, "r²SCAN": 0.25}, "phonon_energy_meV": {"HSE06": 54, "DD-r²SCAN": 61, "HISS": 64, "r²SCAN": 49}, "Huang_Rhys_factor": {"HSE06": 9.2, "DD-r²SCAN": 11.0, "HISS": 13.0, "r²SCAN": 2.5}}, {"charge": 0, "net_spin_μB": 0, "structure_in_HSE06": "One Mg lies on a 4-fold site of Si, with 4 N at 1.92 to 2.12 Å. One Ti lies on a 4-fold site of Si, with 4 N at 1.72 to 2.09 Å. Those two atoms are 2.92 Å apart. Of the host's other atoms, these have drawn together: N–N from 2.91 to 1.56 Å.", "relaxation_energy_eV": {"HSE06": 0.84, "DD-r²SCAN": 0.97, "HISS": 1.02, "r²SCAN": 0.28}, "phonon_energy_meV": {"HSE06": 67, "DD-r²SCAN": 70, "HISS": 72, "r²SCAN": 64}, "Huang_Rhys_factor": {"HSE06": 11.0, "DD-r²SCAN": 12.0, "HISS": 13.0, "r²SCAN": 2.7}}], "electron_capture": {"reaction": "Mg_Si–Ti_Si(+1) + e⁻ → Mg_Si–Ti_Si(0)", "centre": "attractive", "energy_released_eV": {"HSE06": 5.6, "DD-r²SCAN": 6.22, "HISS": 6.01, "r²SCAN": 5.1}, "barrier_rests_on_an_extended_curve_in": "r²SCAN", "barrier_on_the_curves_eV": {"HSE06": "over 2.5", "DD-r²SCAN": "over 2.5", "HISS": "over 2.5", "r²SCAN": "over 2.5"}, "Marcus's_barrier_eV": {"HSE06": "over 2.5", "DD-r²SCAN": "over 2.5", "HISS": "over 2.5", "r²SCAN": "over 2.5"}, "emitted_light_eV": {"HSE06": 4.77, "DD-r²SCAN": 5.25, "HISS": 4.99, "r²SCAN": 4.82}, "its_width_at_0_K_eV": {"HSE06": 0.64, "DD-r²SCAN": 0.66, "HISS": 0.68, "r²SCAN": 0.43}, "doubts_on_the_cross_section": "In HSE06 the capture releases over three times its relaxation energy, where one vibration gives far too little, and other routes usually take over. The coupling along the line is very weak, as it is where symmetry forbids it, so other vibrations, or a band just past the edge, may carry the capture. An attractive centre often captures much faster through its hydrogen-like states.", "direct_multiphonon_cross_section_at_300_K_cm²": {"HSE06": "under 1e-24", "DD-r²SCAN": "under 1e-24", "HISS": "under 1e-24", "r²SCAN": "under 1e-24"}, "in_HSE06": {"coupling_eV_per_u½Å": 0.0012, "coupling_taken_at": "Mg_Si–Ti_Si(+1)", "Sommerfeld_factor_at_300_K": 14.0}}, "hole_capture": {"reaction": "Mg_Si–Ti_Si(0) + h⁺ → Mg_Si–Ti_Si(+1)", "centre": "neutral", "energy_released_eV": {"HSE06": 0.16, "DD-r²SCAN": 0.73, "HISS": 0.61, "r²SCAN": -0.11}, "barrier_rests_on_an_extended_curve_in": "HSE06, DD-r²SCAN and HISS", "barrier_on_the_curves_eV": {"HSE06": 0.09, "DD-r²SCAN": 0.0, "HISS": 0.03}, "Marcus's_barrier_eV": {"HSE06": 0.11, "DD-r²SCAN": 0.01, "HISS": 0.03, "r²SCAN": 0.14}, "absorbed_light_that_frees_the_carrier_eV": {"HSE06": 1.0, "DD-r²SCAN": 1.7, "HISS": 1.64, "r²SCAN": 0.16}, "doubts_on_the_cross_section": "A value over 4.2e-14 cm² passes what s-wave scattering allows at 300 K, so it only shows that the capture is very fast.", "direct_multiphonon_cross_section_at_300_K_cm²": {"HSE06": 6.2e-15, "DD-r²SCAN": 1e-13, "HISS": 4.7e-14, "r²SCAN": 6.2e-17}, "its_range_among_the_hybrids_in_decades": 1.2, "in_HSE06": {"coupling_eV_per_u½Å": 0.18, "coupling_taken_at": "Mg_Si–Ti_Si(+1)", "Sommerfeld_factor_at_300_K": 1.0, "coefficient_at_300_K_cm³_per_s": 7.2e-08, "cross_section_cm²": {"150 K": 7.1e-15, "450 K": 6.8e-15}, "its_activation_energy_near_300_K_eV": 0.0}}, "agreement_between_methods": {"the_level_lies": {"in the gap's lower half": "HSE06, DD-r²SCAN and HISS", "outside the gap": "r²SCAN"}, "the_lower_barrier_on_the_curves_is": {"the hole's": "HSE06, DD-r²SCAN, HISS and r²SCAN"}, "the_electron's_capture_is": {"inverted": "HSE06, DD-r²SCAN, HISS and r²SCAN"}, "the_hole's_capture_is": {"not inverted": "HSE06, DD-r²SCAN, HISS and r²SCAN"}, "range_of_λ_among_the_hybrids_as_percent_of_its_mean": 28}, "atoms_in_HSE06": {"orbital_that_takes_the_carrier": "By Löwdin's projections at x = 0.5 and one k-point, which can make like atoms differ, it has 51% on N5 (mostly p) and 6% on N4 (mostly p), and 11% on the half of the atoms that is furthest from the defect.", "bonds_and_near_distances_that_change_most_Å_from_+1_to_0": ["N5–Mg1 2.038 → 1.933", "Si1–N5 1.745 → 1.664", "N5–Si2 1.740 → 1.663", "N6–Mg1 2.065 → 2.118", "N8–Si2 1.727 → 1.757", "Si1–N9 1.714 → 1.742"], "columns": "atom | place at x = 0, in Å from the defect's middle | move to x = 1, in Å | moments at x = 0 and 1, in μB | Bader charges likewise", "nearest_atoms": ["Mg1 | 0.03 0.04 1.47 | -0.06 -0.09 -0.01 | 0.02 0.00 | 1.70 1.70", "Ti1 | -0.03 -0.04 -1.47 | 0.01 -0.01 0.00 | 0.00 0.00 | 2.09 2.09", "N1 | -1.03 0.38 -0.13 | 0.01 0.05 -0.02 | 0.01 0.00 | -1.86 -1.86", "N2 | -0.95 0.38 -3.05 | 0.00 0.00 0.00 | 0.00 0.00 | -2.15 -2.16", "N3 | 0.22 -1.92 -1.46 | -0.01 0.00 0.01 | 0.00 0.00 | -2.17 -2.16", "N4 | -0.95 0.38 3.07 | 0.03 0.08 0.01 | 0.03 0.00 | -2.36 -2.38", "N5 | 0.24 -1.99 1.45 | -0.01 0.02 0.00 | 0.64 0.00 | -1.79 -2.38", "N6 | 1.86 0.68 0.77 | -0.03 -0.01 0.01 | 0.00 0.00 | -1.60 -1.59", "N7 | 1.82 0.68 -0.79 | 0.00 0.00 0.00 | 0.00 0.00 | -1.54 -1.55", "Si1 | 0.22 -2.88 -0.05 | 0.00 0.04 0.07 | 0.04 0.00 | 3.19 3.20", "Si2 | 0.20 -2.84 2.97 | 0.01 0.04 -0.08 | 0.04 0.00 | 3.19 3.19", "N8 | 0.17 -1.85 4.39 | -0.01 0.01 -0.02 | 0.00 0.00 | -2.39 -2.39", "N9 | 1.62 -3.87 -0.01 | 0.00 -0.01 -0.02 | 0.03 0.00 | -2.38 -2.40"]}, "curves_in_HSE06": {"columns": "x | Q in u½Å | the cell's energy in eV above its own minimum, of Mg_Si–Ti_Si(+1) | of Mg_Si–Ti_Si(0). Brackets mark a point that the curve leaves out, as one charge's electrons are changing their state there or before it, and a dash one that wasn't obtained.", "points": ["-2.35 | -2.63 | 2.590 | 6.092", "-1.71 | -1.92 | 1.393 | 4.166", "-1.12 | -1.26 | 0.602 | 2.652", "-0.59 | -0.66 | 0.164 | 1.538", "0.00 | 0.00 | 0.000 | 0.632", "0.25 | 0.28 | 0.026 | 0.362", "0.50 | 0.56 | 0.094 | 0.164", "0.75 | 0.84 | (0.176) | 0.042", "1.00 | 1.12 | (0.255) | 0.000", "1.46 | 1.64 | (0.477) | 0.148", "1.92 | 2.15 | (0.954) | 0.612", "2.38 | 2.66 | (1.754) | 1.413", "2.84 | 3.18 | (2.947) | 2.615"]}, "host_crystal": {"primitive_cell_Å": ["0.0000 0.0000 -2.9061", "3.8027 -6.5865 0.0000", "-7.6055 0.0000 0.0000"], "supercell_matrix": [[0, 2, 1], [0, 1, -1], [-4, -1, 0]], "nearest_image_Å": 13.2, "means_over_directions_in_r²SCAN": {"optical_permittivity": 4.02, "static_permittivity": 7.75, "mean_longitudinal_optical_phonon_meV": 130}, "masses_of_one_band_and_valley_in_HSE06": {"electron": {"density_of_states": 0.71, "harmonic_mean": 0.47}, "hole": {"density_of_states": 1.0, "harmonic_mean": 0.96}}}, "notes_on_the_results": {"notes_with_values_in_HSE06_unless_they_name_another_method": ["In r²SCAN the search's lowest Mg_Si–Ti_Si(0) had a net spin of 2 μB, but that method's values here are at HSE06's spin.", "In r²SCAN the level lies outside the gap, so one of the two charges would give up its carrier to a band.", "In r²SCAN part of the carrier's orbital lies far from the defect's middle, so its values may depend on the cell's size."]}, "run_times": ["HSE06 relaxation and search for lower electronic states in our DFT code, 3 runs (168 atoms): 18 to 21 s each on one H100.", "HSE06 in our DFT code: both charges' relaxations, the points of both curves, and the searches for lower electronic states (168 atoms): 134 s on one H100.", "HSE06 relaxation of the perfect supercell, and band edges in the primitive cell, in our DFT code (168 atoms): 27 s on one H200.", "HSE06 electron–phonon couplings with the band edges in our DFT code (168 atoms): 83 s on one H100.", "DD-r²SCAN in our DFT code: both charges' relaxations, the points of both curves, and the searches for lower electronic states (168 atoms): 162 s on one H100.", "DD-r²SCAN relaxation of the perfect supercell, and band edges in the primitive cell, in our DFT code (168 atoms): 17 s on one H200.", "HISS in our DFT code: both charges' relaxations, the points of both curves, and the searches for lower electronic states (168 atoms): 233 s on one H100.", "HISS relaxation of the perfect supercell, and band edges in the primitive cell, in our DFT code (168 atoms): 37 s on one H200.", "r²SCAN in our DFT code: both charges' relaxations, the points of both curves, and the searches for lower electronic states (168 atoms): 559 s on 32 vCPUs (Intel Xeon 6975P-C).", "r²SCAN relaxation of the perfect supercell, and band edges in the primitive cell, in our DFT code (168 atoms): 12 s on 32 vCPUs (AMD EPYC)."]}